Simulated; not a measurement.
{"formula": "SrMoF6", "space_group": "P312", "property": "refractive index and optical absorption", "method": {"name": "r²SCAN+U by independent particles, moved to HSE06's gap, without excitons, local fields, phonons or spin–orbit coupling", "program": "dft", "known_error": "We have no test on magnets, and in our tests on 54 other crystals with direct gaps over 1.2 eV, it missed the refractive index measured below the gap by 3% on average."}, "notes": ["In a magnet one shift for all transitions is crude, and those within an ion's own shell, which colour many such crystals, are missing.", "The onsets share the error of HSE06's gap. In our one test on a magnet of a 4d or 5d metal HSE06's gap was about 2 eV wider than the measured one, and in 44 magnetic insulators of 3d metals it missed by 0.7 eV on average.", "The remaining notes are on the crystal's structure and ground state.", "The gap in r²SCAN+U may be too narrow, but a U on Mo or W can also open a gap in a crystal that is really a metal.", "r²SCAN+U can choose the wrong magnetic order, or give one to a crystal that really has none."], "caution": "The crystal's structure or ground state is in some doubt; see the notes after the results.", "structure": {"cell": {"a": 5.389, "c": 5.37}, "sites": [["Sr", "1a", 0, 0, 0], ["Mo", "1d", "1/3", "2/3", 0.5], ["F", "6l", 0.0452, 0.3754, 0.2775]], "relaxed_in": "r²SCAN+U (U = 2.7 eV on Mo)", "starting_structure": "a calculated one from the Alexandria database"}, "values": {"refractive_index_at_long_wavelengths": 1.51, "electronic_permittivity": 2.29, "refractive_index_at_589_nm": 1.53, "refractive_index_at_589_nm_by_polarisation": {"across c": 1.52, "along c": 1.55}, "birefringence_at_long_wavelengths": 0.023, "birefringence_at_589_nm": 0.023, "abbe_number": null, "onset_of_direct_absorption_at_1_per_μm_eV": 5.49, "onset_above_band_gap_eV": 3.2, "onset_of_direct_absorption_at_10_per_μm_eV": 5.74, "direct_absorption_at_589_nm_per_μm": 0, "efficiency_of_an_ideal_solar_cell_0.5_μm_thick_by_direct_absorption_percent": 0.3}, "ground_state": {"method": "r²SCAN+U", "program": "dft", "energy_above_hull_meV_per_atom": 17, "magnetic_order": "ferromagnetic", "kind_of_order_is_decided_in_this_method": false}, "notes_on_the_results": {"notes": ["Every transition is moved up by 0.35 eV, which makes the least direct gap 2.29 eV, as in HSE06. That is also its band gap.", "The transition across r²SCAN+U's least direct gap, at M, is forbidden or nearly so: its Kane energy 2|p|²/m is under 0.01 eV. No transition at that point up to 3.0 eV higher has a mean Kane energy of 1 eV.", "Direct absorption that is under 1 per μm, but can still matter in a thick piece, begins at the least direct gap of 2.29 eV.", "The polarisations' onsets lie close together: their spread, from where one reaches 1 per μm to where all do, is 0.02 eV.", "Up to 9 eV, the mean ε₂, smoothed by 0.1 eV, has peaks of 1.5 at 6.0 eV, 1.2 at 7.1 eV and 1.6 at 8.3 eV.", "The mean index rises by 0.0094 from 656 to 486 nm, for an Abbe number of 56.2, which doesn't count, since the crystal absorbs at or near those wavelengths.", "Sunlight (AM1.5G) offers 9.1 mA/cm² above the band gap of 2.29 eV, of which a film 500 nm thick on a mirror, with no reflection at its front, absorbs 0.1. With only the radiative loss of a perfect absorber with that gap, a film's efficiency would be 0.3%.", "The remaining notes are on the crystal's structure and ground state.", "The crystal lies 17 meV per atom above another structure of this formula, one built by analogy with a form of SrCrF₆, in space group P-1.", "The magnetic order is undecided, since the lowest states are too close to rank with confidence.", "The gap depends on the order: in r²SCAN+U and on the same k-points, another state, with opposed spins and no net moment, has a gap that is 0.11 eV wider."]}, "run_times": {"this_property": ["HSE06 single point with band energies, 2 runs (8 atoms, 4×4×4 k-mesh, bands at 1 k-point, spin-polarised): 21 to 22 s each on 16 vCPUs (AMD EPYC).", "PBEsol+U single point, 2 runs (8 atoms, 3×3×3 k-mesh, spin-polarised): 4 to 5 s each on 4 vCPUs (AMD EPYC).", "PBEsol+U search for the lowest filling of the orbitals (8 atoms, 3×3×3 k-mesh, spin-polarised, light settings): 12 s on 4 vCPUs (AMD EPYC).", "r²SCAN+U single point with independent-particle optics (8 atoms, 392 k-points, 72 bands, k·p interpolation between the k-points, spin-polarised): 45 s on 4 vCPUs (AMD EPYC).", "r²SCAN+U single point with independent-particle optics (8 atoms, 392 k-points, 1 k-point for the optics, 23 empty bands, spin-polarised): 36 s on 4 vCPUs (AMD EPYC).", "Together these used 18 vCPU-minutes."]}}